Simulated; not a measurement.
{"material": "monolayer HfSe₂ on Os(10-10)", "family": "contacts to monolayer semiconductors", "design": {"channel": "HfSe2", "contact": "Os", "face": "(10-10)"}, "system": "monolayer HfSe₂ on Os(10-10)", "channel": "HfSe₂", "contact": "Os", "contact_structure": "hcp", "contact_face": "(10-10)", "method": "One unstrained sheet on a slab of the contact, relaxed in r²SCAN+rVV10 by our DFT code, with 0.1 eV of Gaussian smearing, from a structure that the learned potential PET-MAD had chosen and relaxed. The free sheet's HSE06 band edges, with spin–orbit shifts from r²SCAN in VASP, are placed by the electrostatic potential at the sheet's innermost atoms. The values are the cells' weighted mean.", "check_against_measurements": {"summary": "Against published spectra of 18 monolayers on clean conductors (such as those of Bruix et al.), hole barriers were 0.20 eV off (root mean square, and 0.64 at worst), and the change from one channel to another 0.13 eV off, while three monolayer transistors' electron barriers (Xing et al. and Liu et al.) were 0.16 to 0.63 eV under the calculated ones. The change from one contact to another is much less sure: in those spectra it was 0.23 eV off, no better than predicting no change (0.20), and in devices, mostly of thicker flakes that were calculated as one sheet, it was 0.34 eV off against 0.42, a gain that rests on one laboratory's series, with only 5 of 14 large calculated changes measured at half their size or more. One more measured contact gave no result, as its relaxation didn't settle. A later comparison, with one spectrum each of MoSSe, WSSe, PtTe₂, phosphorene, arsenene and PbI₂ (such as that of Sakano et al.), was worse: their hole barriers were 0.38 eV off (0.73 for phosphorene), and a change of channel 0.41 eV, against 0.73 for predicting none. Beyond those, only the dichalcogenides of Mo and W, PtSe₂, InSe and GaSe were compared. The other properties, the metallic compounds and most of the other contacts weren't.", "properties": {"electron barrier": {"bar": "missed, with an error of 0.23 eV in a change of contact in spectra, against 0.20 for predicting no change, though it met the bar in devices and, over all the spectra, for a change of channel", "least_change_taken_as_resolved": "0.45 eV"}, "hole barrier": {"bar": "missed, with an error of 0.23 eV in a change of contact in spectra, against 0.20 for predicting no change, though it met the bar in devices and, over all the spectra, for a change of channel", "least_change_taken_as_resolved": "0.45 eV"}}, "failed": {"a barrier's change between two contacts, against spectra": "an error in a change of 0.23 eV, against a bar of 0.40 and 0.20 for predicting no change, though it beat that against devices"}}, "limits": "This is an ideal, clean and static contact to an undoped sheet, unlike a metal that is evaporated straight onto one. The free sheet's edges are moved rigidly, which leaves out the contact's screening of the gap and the mixing of their states. Barriers read from transistors can be far lower. Only pure Fe, Co and Ni have spin, and no charge density wave is looked for, though a contact's free top layer can relax into one. The sheet can shift one thin slab's work function by up to about 0.3 eV.", "caution": "Some of these results are doubtful; see the notes after them.", "definitions": "The electron barrier is the sheet's conduction edge less the Fermi level, and the hole barrier the Fermi level less its valence edge. The spacing is between the two facing planes of atoms. The work of separation parts the two without letting either relax.", "free_sheet": {"structure": "1T", "lattice_A": [3.754, 3.754], "ionisation_energy_eV": 5.908, "electron_affinity_eV": 4.772}, "values": {"electron_barrier_eV": 0.34, "hole_barrier_eV": 0.796, "work_function_of_slab_underside_eV": 5.123, "vacuum_level_change_on_adding_sheet_eV": -0.216, "rigid_work_of_separation_J_per_m2": 1.31, "spacing_between_outer_planes_A": 2.267}, "cells": [{"contact_thickness": "8 planes", "contact_strains": [0.031, 0.0063], "area_A2": 146.49, "weight": 0.5, "values": {"electron_barrier_eV": 0.333, "hole_barrier_eV": 0.803, "work_function_of_slab_underside_eV": 5.122, "vacuum_level_change_on_adding_sheet_eV": -0.216, "rigid_work_of_separation_J_per_m2": 1.314, "spacing_between_outer_planes_A": 2.295}, "largest_force_eV_per_A": 0.015, "structure_from_learned_potential": {"cell_A": [[-5.632, -9.754, 0.0], [11.263, -6.503, 0.0], [0.0, 0.0, 27.255]], "symbols": ["Hf", "Se", "Se", "Hf", "Se", "Se", "Hf", "Se", "Se", "Hf", "Se", "Se", "Hf", "Se", "Se", "Hf", "Se", "Se", "Hf", "Se", "Se", "Hf", "Se", "Se", "Hf", "Se", "Se", "Hf", "Se", "Se", "Hf", "Se", "Se", "Hf", "Se", "Se", "Os", "Os", "Os", "Os", "Os", "Os", "Os", "Os", "Os", "Os", "Os", "Os", "Os", "Os", "Os", "Os", "Os", "Os", "Os", "Os", "Os", "Os", "Os", "Os", "Os", "Os", "Os", "Os", "Os", "Os", "Os", "Os", "Os", "Os", "Os", "Os", "Os", "Os", "Os", "Os", "Os", "Os", "Os", "Os", "Os", "Os", "Os", "Os", "Os", "Os", "Os", "Os", "Os", "Os", "Os", "Os", "Os", "Os", "Os", "Os", "Os", "Os", "Os", "Os", "Os", "Os", "Os", "Os", "Os", "Os", "Os", "Os", "Os", "Os", "Os", "Os", "Os", "Os", "Os", "Os", "Os", "Os", "Os", "Os", "Os", "Os", "Os", "Os", "Os", "Os", "Os", "Os", "Os", "Os", "Os", "Os"], "positions_A": [[5.883, -21.28, 18.602], [5.858, -19.038, 19.944], [7.797, -20.289, 17.009], [3.876, -17.996, 18.398], [3.992, -15.953, 20.134], [5.889, -16.86, 16.99], [11.474, -24.505, 18.682], [11.534, -22.353, 20.25], [13.22, -23.378, 16.95], [9.722, -21.317, 18.652], [9.628, -19.084, 20.084], [11.586, -20.209, 16.985], [7.825, -18.019, 18.463], [7.804, -15.886, 20.043], [9.773, -17.017, 16.858], [5.803, -14.73, 18.669], [5.961, -12.549, 20.137], [7.693, -13.742, 16.991], [13.398, -21.267, 18.644], [13.406, -19.12, 20.238], [15.258, -20.184, 17.073], [11.622, -18.086, 18.615], [11.487, -15.863, 20.092], [13.443, -16.994, 16.996], [9.661, -14.833, 18.472], [9.563, -12.619, 19.949], [11.612, -13.68, 17.011], [7.668, -11.428, 18.398], [7.805, -9.38, 20.069], [9.657, -10.453, 16.803], [15.264, -18.036, 18.653], [15.275, -15.876, 20.255], [17.0, -16.829, 16.955], [13.466, -14.826, 18.659], [13.373, -12.592, 20.152], [15.256, -13.686, 17.086], [3.246, -11.611, 14.605], [-0.503, -9.491, 14.558], [-4.211, -7.297, 14.587], [4.732, -9.25, 14.592], [0.922, -7.067, 14.586], [-2.809, -4.865, 14.58], [6.153, -6.79, 14.593], [2.359, -4.581, 14.585], [-1.414, -2.453, 14.58], [7.453, -4.321, 14.61], [3.742, -2.136, 14.556], [-0.01, -0.02, 14.587], [0.698, -11.783, 13.874], [-3.067, -9.609, 13.868], [4.456, -13.953, 13.894], [2.115, -9.328, 13.882], [-1.639, -7.176, 13.872], [5.864, -11.542, 13.879], [3.525, -6.913, 13.896], [-0.217, -4.751, 13.866], [7.283, -9.083, 13.872], [4.913, -4.484, 13.882], [1.17, -2.307, 13.872], [8.704, -6.623, 13.878], [2.581, -12.87, 12.346], [-1.173, -10.703, 12.346], [-4.928, -8.535, 12.346], [3.989, -10.432, 12.346], [0.235, -8.264, 12.346], [-3.52, -6.096, 12.346], [5.397, -7.993, 12.346], [1.643, -5.826, 12.346], [-2.112, -3.658, 12.346], [6.805, -5.555, 12.346], [3.05, -3.387, 12.346], [-0.704, -1.219, 12.346], [5.632, -3.252, 11.583], [1.877, -1.084, 11.583], [9.386, -5.419, 11.583], [1.408, -10.567, 11.583], [-2.346, -8.4, 11.583], [5.162, -12.735, 11.583], [2.816, -8.129, 11.583], [-0.939, -5.961, 11.583], [6.57, -10.296, 11.583], [4.224, -5.69, 11.583], [0.469, -3.522, 11.583], [7.978, -7.858, 11.583], [1.877, -14.09, 9.957], [-1.877, -11.922, 9.957], [-5.632, -9.754, 9.957], [3.285, -11.651, 9.957], [-0.469, -9.483, 9.957], [-4.224, -7.316, 9.957], [4.693, -9.212, 9.957], [0.939, -7.045, 9.957], [-2.816, -4.877, 9.957], [6.101, -6.774, 9.957], [2.346, -4.606, 9.957], [-1.408, -2.439, 9.957], [4.928, -4.471, 9.187], [1.173, -2.303, 9.187], [8.682, -6.638, 9.187], [0.704, -11.787, 9.187], [-3.05, -9.619, 9.187], [4.458, -13.954, 9.187], [2.112, -9.348, 9.187], [-1.643, -7.18, 9.187], [5.866, -11.516, 9.187], [3.52, -6.909, 9.187], [-0.235, -4.742, 9.187], [7.274, -9.077, 9.187], [6.805, -5.555, 7.632], [3.05, -3.387, 7.632], [-0.704, -1.219, 7.632], [2.581, -12.87, 7.632], [-1.173, -10.703, 7.632], [-4.928, -8.535, 7.632], [3.989, -10.432, 7.632], [0.235, -8.264, 7.632], [-3.52, -6.096, 7.632], [5.397, -7.993, 7.632], [1.643, -5.826, 7.632], [-2.112, -3.658, 7.632], [4.224, -5.69, 7.0], [0.469, -3.522, 7.0], [7.978, -7.858, 7.0], [5.632, -3.252, 7.0], [1.877, -1.084, 7.0], [9.386, -5.419, 7.0], [1.408, -10.567, 7.0], [-2.346, -8.4, 7.0], [5.162, -12.735, 7.0], [2.816, -8.129, 7.0], [-0.939, -5.961, 7.0], [6.57, -10.296, 7.0]]}, "structure_after_dft": {"cell_A": [[-5.632, -9.754, 0.0], [11.263, -6.503, 0.0], [0.0, 0.0, 27.255]], "symbols": ["Hf", "Se", "Se", "Hf", "Se", "Se", "Hf", "Se", "Se", "Hf", "Se", "Se", "Hf", "Se", "Se", "Hf", "Se", "Se", "Hf", "Se", "Se", "Hf", "Se", "Se", "Hf", "Se", "Se", "Hf", "Se", "Se", "Hf", "Se", "Se", "Hf", "Se", "Se", "Os", "Os", "Os", "Os", "Os", "Os", "Os", "Os", "Os", "Os", "Os", "Os", "Os", "Os", "Os", "Os", "Os", "Os", "Os", "Os", "Os", "Os", "Os", "Os", "Os", "Os", "Os", "Os", "Os", "Os", "Os", "Os", "Os", "Os", "Os", "Os", "Os", "Os", "Os", "Os", "Os", "Os", "Os", "Os", "Os", "Os", "Os", "Os", "Os", "Os", "Os", "Os", "Os", "Os", "Os", "Os", "Os", "Os", "Os", "Os", "Os", "Os", "Os", "Os", "Os", "Os", "Os", "Os", "Os", "Os", "Os", "Os", "Os", "Os", "Os", "Os", "Os", "Os", "Os", "Os", "Os", "Os", "Os", "Os", "Os", "Os", "Os", "Os", "Os", "Os", "Os", "Os", "Os", "Os", "Os", "Os"], "positions_A": [[5.861, -21.267, 18.592], [5.747, -18.995, 19.874], [7.741, -20.25, 16.991], [3.821, -17.957, 18.174], [3.919, -15.94, 19.963], [5.925, -16.84, 16.946], [11.398, -24.463, 18.553], [11.509, -22.346, 20.14], [13.128, -23.316, 16.817], [9.657, -21.302, 18.603], [9.601, -19.059, 20.046], [11.491, -20.167, 16.916], [7.759, -18.019, 18.489], [7.706, -15.829, 19.992], [9.716, -16.989, 16.822], [5.726, -14.686, 18.544], [5.909, -12.494, 19.963], [7.691, -13.781, 16.946], [13.34, -21.234, 18.5], [13.394, -19.113, 20.122], [15.166, -20.136, 16.841], [11.589, -18.071, 18.563], [11.451, -15.856, 20.046], [13.355, -16.938, 16.916], [9.629, -14.78, 18.489], [9.468, -12.549, 19.874], [11.552, -13.649, 16.991], [7.606, -11.4, 18.173], [7.755, -9.354, 19.863], [9.692, -10.472, 16.703], [15.204, -18.005, 18.499], [15.252, -15.864, 20.14], [16.901, -16.781, 16.816], [13.421, -14.782, 18.604], [13.339, -12.578, 20.128], [15.145, -13.621, 16.965], [3.241, -11.605, 14.666], [-0.509, -9.494, 14.549], [-4.201, -7.306, 14.57], [4.748, -9.256, 14.599], [0.915, -7.062, 14.593], [-2.811, -4.869, 14.59], [6.166, -6.799, 14.599], [2.349, -4.578, 14.593], [-1.413, -2.447, 14.59], [7.447, -4.32, 14.666], [3.744, -2.127, 14.549], [0.003, -0.024, 14.57], [0.712, -11.791, 13.896], [-3.068, -9.609, 13.886], [4.446, -13.947, 13.947], [2.12, -9.326, 13.92], [-1.639, -7.173, 13.892], [5.861, -11.546, 13.903], [3.515, -6.907, 13.966], [-0.218, -4.751, 13.886], [7.29, -9.086, 13.888], [4.913, -4.488, 13.92], [1.168, -2.31, 13.892], [8.705, -6.619, 13.903], [2.581, -12.87, 12.367], [-1.173, -10.703, 12.367], [-4.928, -8.535, 12.367], [3.989, -10.432, 12.367], [0.235, -8.264, 12.367], [-3.52, -6.096, 12.367], [5.397, -7.993, 12.367], [1.643, -5.826, 12.367], [-2.112, -3.658, 12.367], [6.805, -5.555, 12.367], [3.05, -3.387, 12.367], [-0.704, -1.219, 12.367], [5.632, -3.252, 11.624], [1.877, -1.084, 11.624], [9.386, -5.419, 11.624], [1.408, -10.567, 11.624], [-2.346, -8.4, 11.624], [5.162, -12.735, 11.624], [2.816, -8.129, 11.624], [-0.939, -5.961, 11.624], [6.57, -10.296, 11.624], [4.224, -5.69, 11.624], [0.469, -3.522, 11.624], [7.978, -7.858, 11.624], [1.877, -14.09, 9.987], [-1.877, -11.922, 9.987], [-5.632, -9.754, 9.987], [3.285, -11.651, 9.987], [-0.469, -9.483, 9.987], [-4.224, -7.316, 9.987], [4.693, -9.212, 9.987], [0.939, -7.045, 9.987], [-2.816, -4.877, 9.987], [6.101, -6.774, 9.987], [2.346, -4.606, 9.987], [-1.408, -2.439, 9.987], [4.928, -4.471, 9.229], [1.173, -2.303, 9.229], [8.682, -6.638, 9.229], [0.704, -11.787, 9.229], [-3.05, -9.619, 9.229], [4.458, -13.954, 9.229], [2.112, -9.348, 9.229], [-1.643, -7.18, 9.229], [5.866, -11.516, 9.229], [3.52, -6.909, 9.229], [-0.235, -4.742, 9.229], [7.274, -9.077, 9.229], [6.805, -5.555, 7.669], [3.05, -3.387, 7.669], [-0.704, -1.219, 7.669], [2.581, -12.87, 7.669], [-1.173, -10.703, 7.669], [-4.928, -8.535, 7.669], [3.989, -10.432, 7.669], [0.235, -8.264, 7.669], [-3.52, -6.096, 7.669], [5.397, -7.993, 7.669], [1.643, -5.826, 7.669], [-2.112, -3.658, 7.669], [4.224, -5.69, 7.047], [0.469, -3.522, 7.047], [7.978, -7.858, 7.047], [5.632, -3.252, 7.047], [1.877, -1.084, 7.047], [9.386, -5.419, 7.047], [1.408, -10.567, 7.047], [-2.346, -8.4, 7.047], [5.162, -12.735, 7.047], [2.816, -8.129, 7.047], [-0.939, -5.961, 7.047], [6.57, -10.296, 7.047]]}}, {"contact_thickness": "10 planes", "contact_strains": [0.031, 0.0063], "area_A2": 146.49, "weight": 0.5, "values": {"electron_barrier_eV": 0.347, "hole_barrier_eV": 0.789, "work_function_of_slab_underside_eV": 5.124, "vacuum_level_change_on_adding_sheet_eV": -0.216, "rigid_work_of_separation_J_per_m2": 1.307, "spacing_between_outer_planes_A": 2.238}, "largest_force_eV_per_A": 0.037, "structure_from_learned_potential": {"cell_A": [[-5.632, -9.754, 0.0], [11.263, -6.503, 0.0], [0.0, 0.0, 29.6]], "symbols": ["Hf", "Se", "Se", "Hf", "Se", "Se", "Hf", "Se", "Se", "Hf", "Se", "Se", "Hf", "Se", "Se", "Hf", "Se", "Se", "Hf", "Se", "Se", "Hf", "Se", "Se", "Hf", "Se", "Se", "Hf", "Se", "Se", "Hf", "Se", "Se", "Hf", "Se", "Se", "Os", "Os", "Os", "Os", "Os", "Os", "Os", "Os", "Os", "Os", "Os", "Os", "Os", "Os", "Os", "Os", "Os", "Os", "Os", "Os", "Os", "Os", "Os", "Os", "Os", "Os", "Os", "Os", "Os", "Os", "Os", "Os", "Os", "Os", "Os", "Os", "Os", "Os", "Os", "Os", "Os", "Os", "Os", "Os", "Os", "Os", "Os", "Os", "Os", "Os", "Os", "Os", "Os", "Os", "Os", "Os", "Os", "Os", "Os", "Os", "Os", "Os", "Os", "Os", "Os", "Os", "Os", "Os", "Os", "Os", "Os", "Os", "Os", "Os", "Os", "Os", "Os", "Os", "Os", "Os", "Os", "Os", "Os", "Os", "Os", "Os", "Os", "Os", "Os", "Os", "Os", "Os", "Os", "Os", "Os", "Os", "Os", "Os", "Os", "Os", "Os", "Os", "Os", "Os", "Os", "Os", "Os", "Os", "Os", "Os", "Os", "Os", "Os", "Os", "Os", "Os", "Os", "Os", "Os", "Os"], "positions_A": [[-3.429, -18.079, 21.006], [-3.523, -15.846, 22.502], [-1.643, -16.935, 19.432], [-5.381, -14.776, 20.955], [-5.41, -12.536, 22.3], [-3.469, -13.782, 19.362], [2.038, -21.181, 20.744], [2.168, -19.134, 22.416], [4.029, -20.208, 19.153], [0.208, -18.001, 21.027], [0.268, -15.851, 22.598], [1.956, -16.874, 19.299], [-1.544, -14.813, 21.003], [-1.636, -12.581, 22.437], [0.318, -13.705, 19.336], [-3.444, -11.515, 20.821], [-3.462, -9.379, 22.397], [-1.498, -10.513, 19.212], [3.873, -17.996, 20.749], [3.988, -15.953, 22.484], [5.888, -16.861, 19.342], [2.131, -14.763, 20.994], [2.142, -12.615, 22.586], [3.992, -13.684, 19.42], [0.356, -11.583, 20.964], [0.223, -9.36, 22.44], [2.176, -10.491, 19.342], [-1.604, -8.329, 20.822], [-1.703, -6.115, 22.3], [0.347, -7.175, 19.362], [5.8, -14.731, 21.021], [5.96, -12.547, 22.483], [7.691, -13.742, 19.342], [3.999, -11.534, 20.997], [4.011, -9.375, 22.6], [5.736, -10.326, 19.3], [3.246, -11.611, 16.958], [-0.503, -9.491, 16.91], [-4.211, -7.297, 16.938], [4.732, -9.25, 16.944], [0.922, -7.067, 16.938], [-2.809, -4.864, 16.932], [6.154, -6.789, 16.945], [2.358, -4.58, 16.937], [-1.414, -2.453, 16.933], [7.454, -4.321, 16.961], [3.742, -2.135, 16.907], [-0.01, -0.02, 16.939], [0.699, -11.782, 16.225], [-3.066, -9.609, 16.22], [4.457, -13.953, 16.246], [2.115, -9.327, 16.234], [-1.639, -7.176, 16.224], [5.865, -11.542, 16.23], [3.525, -6.912, 16.249], [-0.216, -4.751, 16.218], [7.284, -9.082, 16.223], [4.913, -4.482, 16.234], [1.171, -2.306, 16.224], [8.704, -6.623, 16.23], [2.581, -12.87, 14.699], [-1.173, -10.703, 14.699], [-4.928, -8.535, 14.699], [3.989, -10.432, 14.699], [0.235, -8.264, 14.699], [-3.52, -6.096, 14.699], [5.397, -7.993, 14.699], [1.643, -5.826, 14.699], [-2.112, -3.658, 14.699], [6.805, -5.555, 14.699], [3.05, -3.387, 14.699], [-0.704, -1.219, 14.699], [5.632, -3.252, 13.924], [1.877, -1.084, 13.924], [9.386, -5.419, 13.924], [1.408, -10.567, 13.924], [-2.346, -8.4, 13.924], [5.162, -12.735, 13.924], [2.816, -8.129, 13.924], [-0.939, -5.961, 13.924], [6.57, -10.296, 13.924], [4.224, -5.69, 13.924], [0.469, -3.522, 13.924], [7.978, -7.858, 13.924], [1.877, -14.09, 12.322], [-1.877, -11.922, 12.322], [-5.632, -9.754, 12.322], [3.285, -11.651, 12.322], [-0.469, -9.483, 12.322], [-4.224, -7.316, 12.322], [4.693, -9.212, 12.322], [0.939, -7.045, 12.322], [-2.816, -4.877, 12.322], [6.101, -6.774, 12.322], [2.346, -4.606, 12.322], [-1.408, -2.439, 12.322], [4.928, -4.471, 11.566], [1.173, -2.303, 11.566], [8.682, -6.638, 11.566], [0.704, -11.787, 11.566], [-3.05, -9.619, 11.566], [4.458, -13.954, 11.566], [2.112, -9.348, 11.566], [-1.643, -7.18, 11.566], [5.866, -11.516, 11.566], [3.52, -6.909, 11.566], [-0.235, -4.742, 11.566], [7.274, -9.077, 11.566], [6.805, -5.555, 9.966], [3.05, -3.387, 9.966], [-0.704, -1.219, 9.966], [2.581, -12.87, 9.966], [-1.173, -10.703, 9.966], [-4.928, -8.535, 9.966], [3.989, -10.432, 9.966], [0.235, -8.264, 9.966], [-3.52, -6.096, 9.966], [5.397, -7.993, 9.966], [1.643, -5.826, 9.966], [-2.112, -3.658, 9.966], [4.224, -5.69, 9.188], [0.469, -3.522, 9.188], [7.978, -7.858, 9.188], [5.632, -3.252, 9.188], [1.877, -1.084, 9.188], [9.386, -5.419, 9.188], [1.408, -10.567, 9.188], [-2.346, -8.4, 9.188], [5.162, -12.735, 9.188], [2.816, -8.129, 9.188], [-0.939, -5.961, 9.188], [6.57, -10.296, 9.188], [6.101, -6.774, 7.631], [2.346, -4.606, 7.631], [-1.408, -2.439, 7.631], [1.877, -14.09, 7.631], [-1.877, -11.922, 7.631], [-5.632, -9.754, 7.631], [3.285, -11.651, 7.631], [-0.469, -9.483, 7.631], [-4.224, -7.316, 7.631], [4.693, -9.212, 7.631], [0.939, -7.045, 7.631], [-2.816, -4.877, 7.631], [3.52, -6.909, 7.0], [-0.235, -4.742, 7.0], [7.274, -9.077, 7.0], [4.928, -4.471, 7.0], [1.173, -2.303, 7.0], [8.682, -6.638, 7.0], [0.704, -11.787, 7.0], [-3.05, -9.619, 7.0], [4.458, -13.954, 7.0], [2.112, -9.348, 7.0], [-1.643, -7.18, 7.0], [5.866, -11.516, 7.0]]}, "structure_after_dft": {"cell_A": [[-5.632, -9.754, 0.0], [11.263, -6.503, 0.0], [0.0, 0.0, 29.6]], "symbols": ["Hf", "Se", "Se", "Hf", "Se", "Se", "Hf", "Se", "Se", "Hf", "Se", "Se", "Hf", "Se", "Se", "Hf", "Se", "Se", "Hf", "Se", "Se", "Hf", "Se", "Se", "Hf", "Se", "Se", "Hf", "Se", "Se", "Hf", "Se", "Se", "Hf", "Se", "Se", "Os", "Os", "Os", "Os", "Os", "Os", "Os", "Os", "Os", "Os", "Os", "Os", "Os", "Os", "Os", "Os", "Os", "Os", "Os", "Os", "Os", "Os", "Os", "Os", "Os", "Os", "Os", "Os", "Os", "Os", "Os", "Os", "Os", "Os", "Os", "Os", "Os", "Os", "Os", "Os", "Os", "Os", "Os", "Os", "Os", "Os", "Os", "Os", "Os", "Os", "Os", "Os", "Os", "Os", "Os", "Os", "Os", "Os", "Os", "Os", "Os", "Os", "Os", "Os", "Os", "Os", "Os", "Os", "Os", "Os", "Os", "Os", "Os", "Os", "Os", "Os", "Os", "Os", "Os", "Os", "Os", "Os", "Os", "Os", "Os", "Os", "Os", "Os", "Os", "Os", "Os", "Os", "Os", "Os", "Os", "Os", "Os", "Os", "Os", "Os", "Os", "Os", "Os", "Os", "Os", "Os", "Os", "Os", "Os", "Os", "Os", "Os", "Os", "Os", "Os", "Os", "Os", "Os", "Os", "Os"], "positions_A": [[-3.439, -18.038, 20.896], [-3.509, -15.856, 22.437], [-1.755, -16.869, 19.208], [-5.382, -14.775, 20.934], [-5.499, -12.504, 22.226], [-3.517, -13.748, 19.33], [2.006, -21.176, 20.507], [2.125, -19.109, 22.167], [4.096, -20.247, 19.039], [0.168, -17.979, 20.772], [0.282, -15.877, 22.396], [1.936, -16.828, 19.097], [-1.584, -14.826, 20.895], [-1.618, -12.59, 22.357], [0.242, -13.664, 19.206], [-3.486, -11.529, 20.838], [-3.55, -9.33, 22.324], [-1.536, -10.492, 19.16], [3.856, -17.972, 20.507], [3.942, -15.929, 22.256], [5.97, -16.88, 19.269], [2.109, -14.748, 20.764], [2.174, -12.634, 22.402], [3.923, -13.644, 19.067], [0.348, -11.58, 20.886], [0.24, -9.373, 22.358], [2.1, -10.445, 19.207], [-1.614, -8.285, 20.838], [-1.776, -6.055, 22.226], [0.293, -7.15, 19.33], [5.755, -14.702, 20.814], [5.911, -12.518, 22.257], [7.749, -13.799, 19.269], [3.972, -11.521, 20.764], [4.037, -9.375, 22.396], [5.687, -10.332, 19.097], [3.237, -11.595, 17.049], [-0.509, -9.496, 16.899], [-4.202, -7.302, 16.92], [4.744, -9.248, 16.955], [0.91, -7.062, 16.939], [-2.811, -4.869, 16.946], [6.157, -6.801, 16.955], [2.347, -4.573, 16.939], [-1.413, -2.447, 16.946], [7.435, -4.321, 17.049], [3.745, -2.127, 16.899], [-0.001, -0.025, 16.92], [0.71, -11.79, 16.243], [-3.069, -9.608, 16.235], [4.442, -13.945, 16.299], [2.119, -9.328, 16.264], [-1.64, -7.174, 16.239], [5.865, -11.542, 16.25], [3.517, -6.908, 16.319], [-0.218, -4.751, 16.237], [7.294, -9.088, 16.233], [4.914, -4.487, 16.264], [1.169, -2.308, 16.239], [8.705, -6.624, 16.25], [2.581, -12.87, 14.715], [-1.173, -10.703, 14.715], [-4.928, -8.535, 14.715], [3.989, -10.432, 14.715], [0.235, -8.264, 14.715], [-3.52, -6.096, 14.715], [5.397, -7.993, 14.715], [1.643, -5.826, 14.715], [-2.112, -3.658, 14.715], [6.805, -5.555, 14.715], [3.05, -3.387, 14.715], [-0.704, -1.219, 14.715], [5.632, -3.252, 13.964], [1.877, -1.084, 13.964], [9.386, -5.419, 13.964], [1.408, -10.567, 13.964], [-2.346, -8.4, 13.964], [5.162, -12.735, 13.964], [2.816, -8.129, 13.964], [-0.939, -5.961, 13.964], [6.57, -10.296, 13.964], [4.224, -5.69, 13.964], [0.469, -3.522, 13.964], [7.978, -7.858, 13.964], [1.877, -14.09, 12.363], [-1.877, -11.922, 12.363], [-5.632, -9.754, 12.363], [3.285, -11.651, 12.363], [-0.469, -9.483, 12.363], [-4.224, -7.316, 12.363], [4.693, -9.212, 12.363], [0.939, -7.045, 12.363], [-2.816, -4.877, 12.363], [6.101, -6.774, 12.363], [2.346, -4.606, 12.363], [-1.408, -2.439, 12.363], [4.928, -4.471, 11.605], [1.173, -2.303, 11.605], [8.682, -6.638, 11.605], [0.704, -11.787, 11.605], [-3.05, -9.619, 11.605], [4.458, -13.954, 11.605], [2.112, -9.348, 11.605], [-1.643, -7.18, 11.605], [5.866, -11.516, 11.605], [3.52, -6.909, 11.605], [-0.235, -4.742, 11.605], [7.274, -9.077, 11.605], [6.805, -5.555, 10.016], [3.05, -3.387, 10.016], [-0.704, -1.219, 10.016], [2.581, -12.87, 10.016], [-1.173, -10.703, 10.016], [-4.928, -8.535, 10.016], [3.989, -10.432, 10.016], [0.235, -8.264, 10.016], [-3.52, -6.096, 10.016], [5.397, -7.993, 10.016], [1.643, -5.826, 10.016], [-2.112, -3.658, 10.016], [4.224, -5.69, 9.255], [0.469, -3.522, 9.255], [7.978, -7.858, 9.255], [5.632, -3.252, 9.255], [1.877, -1.084, 9.255], [9.386, -5.419, 9.255], [1.408, -10.567, 9.255], [-2.346, -8.4, 9.255], [5.162, -12.735, 9.255], [2.816, -8.129, 9.255], [-0.939, -5.961, 9.255], [6.57, -10.296, 9.255], [6.101, -6.774, 7.691], [2.346, -4.606, 7.691], [-1.408, -2.439, 7.691], [1.877, -14.09, 7.691], [-1.877, -11.922, 7.691], [-5.632, -9.754, 7.691], [3.285, -11.651, 7.691], [-0.469, -9.483, 7.691], [-4.224, -7.316, 7.691], [4.693, -9.212, 7.691], [0.939, -7.045, 7.691], [-2.816, -4.877, 7.691], [3.52, -6.909, 7.057], [-0.235, -4.742, 7.057], [7.274, -9.077, 7.057], [4.928, -4.471, 7.057], [1.173, -2.303, 7.057], [8.682, -6.638, 7.057], [0.704, -11.787, 7.057], [-3.05, -9.619, 7.057], [4.458, -13.954, 7.057], [2.112, -9.348, 7.057], [-1.643, -7.18, 7.057], [5.866, -11.516, 7.057]]}}], "notes_on_the_results": {"notes": ["the sheet is chemically bound, by over 1 J/m², so mixed states may lie in its gap, and the barriers only say where the free sheet's edges would lie"]}, "run_times": ["starting structure from the learned potential PET-MAD, 2 runs (132 to 156 atoms): 106 to 127 s each on 16 vCPUs (AMD EPYC, Intel Xeon).", "r²SCAN+rVV10 relaxation in our DFT code, 2 runs (132 to 156 atoms): 1,226 to 2,606 s each on 60 vCPUs (AMD EPYC, Intel Xeon).", "r²SCAN+rVV10 single point in our DFT code, 2 runs (132 to 156 atoms): 240 to 380 s each on 60 vCPUs (Intel Xeon).", "r²SCAN+rVV10 single points on the whole and its two parts in our DFT code, 2 runs (132 to 156 atoms): 304 to 481 s each on 60 vCPUs (AMD EPYC)."]}